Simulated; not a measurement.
{"formula": "SrPS4", "space_group": "P-1", "property": "large polarons", "method": {"name": "r²SCAN+rVV10, by Fröhlich's model and Feynman's solution of it, from the band masses, the Born charges and the vibrations at Γ, with the response to a field in r²SCAN", "program": "dft", "known_error": "In our tests on six simple semiconductors and halides, the electrons' coupling lay within 20% of the value that follows from measurements in five (listed by Devreese, arXiv:cond-mat/0004497) and was half of it in CuCl (whose measured phonon we took from memory), and holes, edges of d or f bands and compounds of Pb, Bi or Po weren't tested."}, "notes": ["Masses are in electron masses, at the polar phonons' energy from each band edge, and α is the Fröhlich coupling. The model leaves out short-range forces, which can trap a carrier whatever its α.", "Here k is in the reciprocal vectors of the cell that is given.", "The remaining notes are on the crystal's structure and ground state.", "The gap in r²SCAN+rVV10 is typically 20 to 30% too narrow, by our tests."], "structure": {"cell": {"a": 6.188, "b": 6.975, "c": 7.587, "alpha": 81.8, "beta": 86.6, "gamma": 66.59}, "sites": [["Sr", "2i", 0.1704, 0.236, 0.2793], ["P", "2i", 0.2091, 0.2168, 0.7544], ["S", "2i", 0.0828, 0.6813, 0.0974], ["S", "2i", 0.2561, 0.9545, 0.6453], ["S", "2i", 0.2805, 0.4379, 0.5899], ["S", "2i", 0.4898, 0.8658, 0.078]], "relaxed_in": "r²SCAN+rVV10", "starting_structure": "a calculated one from the Alexandria database"}, "values": {"electron_frohlich_coupling": null, "electron_polaron_binding_meV": null, "electron_polaron_mass_m_e": null, "hole_frohlich_coupling": 2.21, "hole_polaron_binding_meV": 58, "hole_polaron_mass_m_e": 1.4, "mean_longitudinal_polar_phonon_meV": 25}, "ground_state": {"method": "r²SCAN+rVV10", "program": "dft", "energy_above_hull_meV_per_atom": 61, "magnetic_order": "none"}, "notes_on_the_results": {"notes": ["ε∞ is 4.56 and ε₀ is 8.03, and 1/ε∞ − 1/ε₀, as a mean over directions, is 0.0949. The longitudinal polar modes that screen most lie between 11 and 76 meV. One mean stands for them only roughly.", "Electrons, at the zone-boundary point k = (0.5, 0, 0): the conductivity mass is 1.0, and α uses ⟨√m⟩² = 3.3. Summed over the polar modes, α is 4.19, and with a mean phonon of 26 meV the length √(ħ/2mω) is 6.8 Å. The polaron is bound by 114 meV, and its mass is 1.9. With the band's anisotropy, the coupling is taken to add to the polaron's mass as α = 2.95 would in a round band. By direction and band, the masses run from about 1.3 to 81 or more, so one mass stands for them only roughly. None of these numbers for the electrons counts as a value, since in some directions their band turns back short of the energy at which its mass is fitted, which can make the conductivity mass several times too light, and since in r²SCAN+rVV10 another valley at a point near k = (0.54, 0.32, 0.19), or a flat stretch of the band, lies within 0.05 eV of their edge, and the model leaves that out.", "Holes, at the zone-boundary point k = (0, 0.5, 0): the conductivity mass is 0.82, and α uses ⟨√m⟩² = 0.91. Summed over the polar modes, α is 2.21, and with a mean phonon of 25 meV the length √(ħ/2mω) is 12.9 Å. The polaron is bound by 57.5 meV, and its mass is 1.4. With the band's anisotropy, the coupling is taken to add to the polaron's mass as α = 2.57 would in a round band. By direction and band, the masses run from about 0.44 to 1.5 or more, so one mass stands for them only roughly."]}, "run_times": {"this_property": ["r²SCAN+rVV10 finite-difference Γ-point phonons with their ground state (12 atoms, 60 k-points): 85 s on 16 vCPUs (AMD EPYC).", "r²SCAN DFPT permittivity and Born charges with their ground state (12 atoms, 60 k-points, further k-points of its own for the field's response): 22 s on 16 vCPUs (AMD EPYC).", "r²SCAN+rVV10 single point with band energies, 4 runs (12 atoms, 48 k-points): from 6 s (bands at 22 k-points) to 13 s (bands at 189 k-points) on 16 vCPUs, summing to 32 s.", "r²SCAN+rVV10 single point with band energies (12 atoms, 48 k-points, bands at 7 k-points): 7 s on 4 vCPUs (AMD EPYC).", "Together these used 38 vCPU-minutes."]}}